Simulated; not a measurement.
{"series": "Sharp joins with CaSi2(11-20)", "what_changes": "the other conductor, and with it the match of the lattices", "about": "These values are gathered from the members' own records, and the series may have further members that aren't given here. A pair of members is compared in the methods that have both. The methods disagree on it if two put it in opposite orders, each by more than any stated margin, and it's otherwise too close to tell if one is within that margin. Signs are counted likewise. A percentage is null where the mean size is within the margin. Agreement between methods doesn't show that they're right.", "quantities": [{"quantity": "the specific resistance at 300 K, in fΩ m²", "methods_and_checks": ["Landauer transmission at zero bias between perfect leads, by plane-wave DFT, with every method on one structure. The value is 1/G − (1/G₁ + 1/G₂)/2, where G₁ and G₂ are the ballistic conductances of the two leads alone. This method missed its lab check. On sharp joins of 27 pairs of elemental metals, the main method differed from the resistances measured in cold, mostly sputtered multilayers by a factor of 1.8 on average, with 16 too high, and several off by over threefold. A magnet counted by a quarter of the sum of its two spins' resistances. Without the 4 pairs that mix most in those samples the mean factor was 1.6. Where two pairs' measurements differ by over 75%, it ordered them rightly 83% of the time. Through a layer of h-BN it was many orders of magnitude under the one measurement, whose transferred sheet may not have been in clean contact. We found no usable measurement for a conducting liner, a residue or a compound's join."], "members": [{"member": "Cu(111)", "note": "12:1 cells of Cu:CaSi2, with their closest rows 1° apart and strains of up to 1.4%. In r²SCAN and LAK: a crystal has few channels. Other forms, in r²SCAN: 5.82 (0.01 J/m² higher).", "r²SCAN": 5.88, "PBEsol": 4.5, "LAK": 7.82}, {"member": "Mo(110)", "note": "10:1 cells of Mo:CaSi2, with their closest rows 1° apart and strains of up to 1.4%. In r²SCAN, PBEsol and LAK: a crystal has few channels. ", "r²SCAN": 9.32, "PBEsol": 6.47, "LAK": 13.9}, {"member": "Ru(0001)", "note": "32:3 cells of Ru:CaSi2, with their closest rows 16° apart and strains of up to 1.1%. In r²SCAN and LAK: a crystal has few channels. Other forms, in r²SCAN: 5.07 (0.02 J/m² higher).", "r²SCAN": 4.66, "PBEsol": 4.02, "LAK": 5.48}], "agreement": {"margin": 0.02, "all methods": {"on_each_member's_sign": {"agree": 3, "disagree": 0}, "on_each_pair's_order": {"agree": 3, "disagree": 0}}, "PBEsol against r²SCAN": {"on_each_member's_sign": {"agree": 3, "disagree": 0}, "on_each_pair's_order": {"agree": 3, "disagree": 0}, "mean_difference": -1.62, "mean_absolute_difference_as_percent_of_the_mean_size": 24.5, "mean_absolute_difference_in_changes_between_members_as_percent_of_their_mean_size": 47.4}, "LAK against r²SCAN": {"on_each_member's_sign": {"agree": 3, "disagree": 0}, "on_each_pair's_order": {"agree": 3, "disagree": 0}, "mean_difference": 2.45, "mean_absolute_difference_as_percent_of_the_mean_size": 37.0, "mean_absolute_difference_in_changes_between_members_as_percent_of_their_mean_size": 80.7}}}, {"quantity": "the work of adhesion (the least, where several interfaces were parted), in J/m²", "methods_and_checks": ["Plane-wave DFT, at 0 K, with the other methods as single points. Works of adhesion missed our lab check, on 12 similar pairs, nearly all with Cu. Clean cells at 0 K differed from the measurements, most of which were made hot, by 99% of their size on average (10 too high)."], "members": [{"member": "Cu(111)", "note": "12:1 cells of Cu:CaSi2, with their closest rows 1° apart and strains of up to 1.4%.", "r²SCAN": 1.88, "PBEsol": 2.0, "RPBE": 1.35}, {"member": "Mo(110)", "note": "10:1 cells of Mo:CaSi2, with their closest rows 1° apart and strains of up to 1.4%.", "r²SCAN": 2.77, "PBEsol": 2.95, "RPBE": 2.31}, {"member": "Ru(0001)", "note": "32:3 cells of Ru:CaSi2, with their closest rows 16° apart and strains of up to 1.1%.", "r²SCAN": 3.07, "PBEsol": 3.37, "RPBE": 2.55}], "agreement": {"margin": 0.05, "all methods": {"on_each_member's_sign": {"agree": 3, "disagree": 0}, "on_each_pair's_order": {"agree": 3, "disagree": 0}}, "PBEsol against r²SCAN": {"on_each_member's_sign": {"agree": 3, "disagree": 0}, "on_each_pair's_order": {"agree": 3, "disagree": 0}, "mean_difference": 0.2, "mean_absolute_difference_as_percent_of_the_mean_size": 7.8, "mean_absolute_difference_in_changes_between_members_as_percent_of_their_mean_size": 15.1}, "RPBE against r²SCAN": {"on_each_member's_sign": {"agree": 3, "disagree": 0}, "on_each_pair's_order": {"agree": 3, "disagree": 0}, "mean_difference": -0.503, "mean_absolute_difference_as_percent_of_the_mean_size": 19.6, "mean_absolute_difference_in_changes_between_members_as_percent_of_their_mean_size": 5.9}}}]}